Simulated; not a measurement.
{"material": "amorphous SiO₂/largely crystalline HfO₂ with an oxide layer of 75% Pm and 25% W", "family": "dipole layers between amorphous silica and largely crystalline hafnia", "design": {"dopant": "W", "codopant": "Pm", "share": 75}, "added_cations_1e14_per_cm2": {"Pm": 5.44, "W": 1.81}, "method": "Learned potentials made this structure. NEP89 quenched the two films, and PET-MAD relaxed them, and then, with every mass set to 25 u, melted the middle of the stack at 5000 K, held it at 3200 K for 4.5 ps, cooled it to 1400 K in 9 ps and then to 100 K, and relaxed it. r²SCAN in our DFT code at 500 eV (PAW, Γ point, dipole correction) then relaxed it for up to 12 steps, towards 0.12 eV/Å. Atoms tagged 0 stayed where the potentials put them, and those tagged 2 moved as one body. The undoped stacks' and crystalline oxides' values were calculated beforehand in our DFT code, with the same PAW files. A threshold shift is the vacuum step of a blank, which is the same stack with a layer of HfO₂, less this stack's. The learned potential is poor for open 4f shells, so it melted La in place of Pm, and only the DFT relaxation tells the two apart. There Pm is trivalent, with its 4f electrons held in the core, so their levels are left out of the gap.", "check_against_measurements": "This method missed its check: for six elements, differences between mean shifts were 0.32 V off, where 0.25 was allowed and predicting no change gives 0.44. That supports a large change's direction, and not its size. The other quantities are unchecked. No measured shift was compared for Pm. No measured shift was compared for W.", "limits": "There is no silicon channel, gate metal or fixed charge, and the layer was put at the interface by hand. The potentials have no explicit long-range electrostatics. PET-MAD's energies favour large dipoles more than r²SCAN's do, so it probably exaggerates differences between layers. The slab's free faces can set its gap. The melt's height is fixed by an assumed volume for each oxide, which the added thickness mostly repeats.", "note": "This is one small glass. Its step scatters from glass to glass by 0.6 to 1.2 V, depending on the layer, so only the mean of many is a prediction. A state's shares are as our DFT code divides it among the atoms, and another division would give other shares.", "caution": "Some of these results are doubtful; see the notes after them.", "zero_of_the_shifts": "The blank only adds HfO₂ to HfO₂, which should shift nothing, yet its vacuum step lies 0.26 ± 0.05 V from that of the stack with no layer, for an unknown cause. So the zero of these shifts is unsure by about that much, and those from the blank were mostly more negative than the measured ones.", "threshold_shift_of_all_cells_V": {"mean": -0.418, "standard_error": 0.075, "cells": 128, "mean_from_the_stack_with_no_layer": -0.153}, "r2SCAN": {"vacuum_step_hafnia_less_silica_eV": -0.354, "slab_gap_eV": 2.795, "highest_filled_state_shares": {"Si": 0.0, "O": 0.95, "Hf": 0.04, "Pm": 0.0, "W": 0.0}, "lowest_empty_state_shares": {"Si": 0.01, "O": 0.4, "Hf": 0.02, "Pm": 0.02, "W": 0.56}, "threshold_shift_V": -1.668, "largest_force_left_eV_per_angstrom": 0.107, "dopants": {"Pm": {"effective_coordination_number": 5.52, "oxygen_bond_angstrom": 2.366, "share_of_its_oxygens_on_Si": 0.26, "share_of_its_oxygens_on_Hf": 0.63}, "W": {"effective_coordination_number": 4.95, "oxygen_bond_angstrom": 1.875, "share_of_its_oxygens_on_Si": 0.25, "share_of_its_oxygens_on_Hf": 0.5}}, "Si_O_Si_bridges": 44, "oxygens_on_one_Si": 8, "O_O_bonds": 0}, "structure_from_the_learned_potentials": {"cell_angstrom": [10.5, 10.5, 30.0], "elements": "Si O Si O Si O Si Si O O O Si O Si O O O Si O O O O Si O Si O O O O Si O O O O O O Si Si Si Si Si O O O O O Si O O O O O O O O O Si O O O Si Si O O O Si O Si O O Si Si O O Hf Hf O O Hf O Hf O O O O Hf Hf O Hf O Hf O O Hf O O O O O Hf O Hf O O O O Hf O O O O Hf O O Hf O O Hf Hf O O Hf O Hf Hf O Hf O O O Hf O O O Hf O O O O O O Hf Hf O O O O Pm O W O O O Pm O O W Pm Pm O Pm O O Pm O O O", "tags": "01010000111111011111110110011001001011101000011110000010000101001101001012122112212112211222111221112121111122121111221112221212122122122212122211111111111111111111111", "positions_angstrom": [[3.743, 9.258, 7.513], [4.964, 4.321, 10.983], [0.996, 9.025, 6.672], [9.118, 0.561, 10.778], [5.669, 6.847, 7.679], [3.729, 0.395, 7.727], [1.188, 6.043, 6.352], [9.689, 3.949, 6.121], [8.162, 2.19, 12.586], [1.885, 7.443, 12.638], [5.159, 6.139, 13.084], [8.646, 0.342, 9.234], [1.189, 7.068, 10.214], [1.219, 3.653, 11.027], [6.398, 7.084, 9.104], [3.685, 9.337, 12.504], [4.895, 3.403, 13.414], [6.092, 7.068, 14.06], [0.149, 4.36, 10.052], [4.952, 0.714, 13.757], [5.949, 6.764, 15.625], [0.349, 2.458, 11.736], [3.985, 4.706, 6.474], [0.185, 7.64, 15.155], [4.217, 2.005, 12.962], [5.349, 4.508, 5.548], [6.988, 3.467, 7.381], [9.923, 0.736, 13.432], [4.513, 1.794, 11.369], [10.188, 5.199, 8.786], [9.614, 4.097, 7.748], [3.602, 9.435, 15.262], [8.946, 6.193, 9.071], [3.477, 3.138, 6.712], [1.631, 4.926, 11.971], [4.702, 2.614, 8.794], [5.597, 4.613, 12.506], [8.743, 7.38, 12.483], [4.222, 3.011, 10.308], [4.295, 1.884, 7.409], [9.509, 1.545, 12.028], [2.595, 9.152, 6.364], [4.532, 5.652, 7.724], [8.241, 4.316, 5.415], [0.747, 9.041, 8.282], [2.577, 3.178, 10.288], [1.03, 6.415, 11.737], [8.37, 9.143, 9.061], [9.973, 6.343, 12.241], [8.18, 1.117, 6.377], [0.695, 7.567, 6.005], [9.844, 1.242, 8.387], [0.072, 10.287, 6.183], [0.232, 5.026, 5.534], [1.646, 9.463, 10.835], [2.716, 5.594, 5.948], [6.854, 4.629, 6.23], [5.634, 1.477, 6.597], [7.288, 1.22, 8.788], [7.148, 4.573, 12.778], [9.772, 1.103, 6.735], [4.416, 9.64, 13.902], [5.046, 8.304, 7.176], [3.22, 8.6, 8.906], [7.925, 7.581, 11.118], [7.963, 7.52, 9.494], [6.85, 6.189, 6.74], [1.693, 8.499, 9.517], [0.929, 5.877, 7.963], [10.278, 2.436, 5.937], [2.118, 9.025, 12.325], [7.044, 1.832, 7.292], [4.276, 1.329, 20.873], [3.179, 3.13, 22.572], [2.73, 10.248, 16.99], [1.93, 6.622, 24.158], [6.033, 4.877, 24.582], [9.528, 7.035, 18.692], [3.052, 10.235, 20.539], [0.784, 4.873, 24.585], [1.931, 3.124, 24.158], [4.133, 8.988, 17.947], [8.428, 3.124, 22.572], [7.212, 1.337, 20.129], [9.56, 1.362, 20.987], [9.842, 8.372, 23.054], [7.18, 3.125, 24.159], [9.406, 8.791, 12.941], [2.942, 3.06, 20.484], [0.786, 8.373, 24.579], [4.593, 8.376, 23.054], [5.707, 10.126, 22.769], [4.327, 4.861, 20.968], [5.704, 4.942, 19.408], [0.644, 0.011, 15.735], [0.785, 1.375, 24.581], [8.427, 6.628, 22.572], [7.424, 1.828, 15.632], [1.81, 4.73, 20.501], [5.628, 8.298, 19.228], [3.226, 4.878, 24.53], [8.359, 6.663, 20.445], [0.456, 6.621, 22.769], [4.19, 3.519, 18.858], [4.429, 8.617, 20.833], [1.789, 10.375, 18.867], [8.188, 10.069, 20.369], [9.663, 8.324, 20.902], [0.458, 3.125, 22.768], [3.177, 10.124, 22.571], [9.73, 10.116, 18.976], [9.843, 4.873, 23.055], [9.553, 2.796, 18.856], [4.31, 6.508, 18.962], [0.342, 1.327, 19.424], [4.841, 3.286, 16.355], [8.477, 1.378, 24.53], [1.929, 10.123, 24.155], [0.566, 8.421, 19.073], [1.733, 1.382, 20.902], [7.098, 8.342, 20.714], [9.843, 1.375, 23.054], [6.035, 1.375, 24.584], [7.179, 6.625, 24.157], [8.212, 3.148, 20.391], [3.227, 8.375, 24.529], [2.822, 6.438, 20.45], [3.227, 1.376, 24.523], [6.848, 6.62, 18.78], [8.474, 4.876, 24.527], [4.593, 4.876, 23.055], [9.531, 4.913, 20.708], [8.478, 8.375, 24.53], [8.427, 10.126, 22.573], [1.079, 1.647, 14.43], [5.706, 3.125, 22.77], [3.178, 6.625, 22.572], [6.036, 8.378, 24.581], [7.04, 4.95, 20.845], [0.454, 10.124, 22.768], [2.371, 1.761, 16.087], [4.595, 1.375, 23.053], [7.181, 10.125, 24.159], [5.706, 6.627, 22.767], [6.917, 9.698, 18.559], [0.021, 3.172, 14.757], [2.66, 1.98, 13.275], [8.335, 3.857, 14.664], [1.896, 8.368, 20.582], [3.339, 2.994, 17.185], [5.781, 8.722, 13.858], [4.026, 1.15, 17.789], [7.728, 7.0, 13.721], [6.397, 1.476, 17.831], [1.778, 2.698, 18.669], [9.03, 5.24, 16.48], [10.309, 9.234, 14.628], [0.209, 4.758, 18.318], [3.156, 6.957, 16.879], [6.966, 3.556, 18.715], [7.445, 0.434, 13.996], [1.378, 9.798, 13.506], [1.669, 6.603, 18.741], [8.172, 7.197, 16.706], [8.676, 9.414, 15.422], [1.571, 8.549, 17.208], [2.419, 4.549, 16.85]]}, "structure_after_r2SCAN": {"cell_angstrom": [10.5, 10.5, 30.0], "elements": "Si O Si O Si O Si Si O O O Si O Si O O O Si O O O O Si O Si O O O O Si O O O O O O Si Si Si Si Si O O O O O Si O O O O O O O O O Si O O O Si Si O O O Si O Si O O Si Si O O Hf Hf O O Hf O Hf O O O O Hf Hf O Hf O Hf O O Hf O O O O O Hf O Hf O O O O Hf O O O O Hf O O Hf O O Hf Hf O O Hf O Hf Hf O Hf O O O Hf O O O Hf O O O O O O Hf Hf O O O O Pm O W O O O Pm O O W Pm Pm O Pm O O Pm O O O", "tags": "01010000111111011111110110011001001011101000011110000010000101001101001012122112212112211222111221112121111122121111221112221212122122122212122211111111111111111111111", "positions_angstrom": [[3.743, 9.258, 7.513], [5.092, 4.468, 10.868], [0.996, 9.025, 6.672], [9.12, 0.616, 10.748], [5.669, 6.847, 7.679], [3.729, 0.395, 7.727], [1.188, 6.043, 6.352], [9.689, 3.949, 6.121], [8.181, 2.349, 12.465], [1.947, 7.606, 12.609], [5.303, 6.322, 12.942], [8.644, 0.343, 9.225], [1.225, 7.113, 10.212], [1.3, 3.742, 11.026], [6.398, 7.084, 9.104], [3.743, 9.513, 12.3], [5.067, 3.576, 13.275], [6.186, 7.296, 13.916], [0.19, 4.384, 10.049], [5.063, 0.883, 13.63], [5.932, 7.13, 15.491], [0.434, 2.499, 11.705], [3.985, 4.706, 6.474], [0.126, 7.947, 15.141], [4.356, 2.195, 12.848], [5.349, 4.508, 5.548], [6.988, 3.467, 7.381], [9.882, 0.865, 13.351], [4.677, 1.928, 11.282], [10.188, 5.199, 8.786], [9.614, 4.097, 7.748], [3.798, 9.501, 15.012], [8.946, 6.193, 9.071], [3.477, 3.138, 6.712], [1.692, 5.023, 11.966], [4.702, 2.614, 8.794], [5.762, 4.792, 12.381], [8.851, 7.497, 12.452], [4.307, 3.146, 10.269], [4.295, 1.884, 7.409], [9.516, 1.656, 11.941], [2.595, 9.152, 6.364], [4.532, 5.652, 7.724], [8.241, 4.316, 5.415], [0.747, 9.041, 8.282], [2.664, 3.314, 10.274], [1.102, 6.519, 11.757], [8.369, 9.152, 9.044], [10.049, 6.422, 12.25], [8.18, 1.117, 6.377], [0.695, 7.567, 6.005], [9.844, 1.242, 8.387], [0.072, 10.287, 6.183], [0.232, 5.026, 5.534], [1.621, 9.56, 10.767], [2.716, 5.594, 5.948], [6.854, 4.629, 6.23], [5.634, 1.477, 6.597], [7.288, 1.22, 8.788], [7.311, 4.797, 12.671], [9.772, 1.103, 6.735], [4.566, 9.791, 13.648], [5.046, 8.304, 7.176], [3.22, 8.6, 8.906], [7.969, 7.608, 11.111], [7.97, 7.523, 9.496], [6.85, 6.189, 6.74], [1.698, 8.533, 9.515], [0.929, 5.877, 7.963], [10.278, 2.436, 5.937], [2.162, 9.187, 12.248], [7.044, 1.832, 7.292], [4.596, 1.755, 20.381], [3.509, 3.562, 22.1], [2.978, 10.609, 16.639], [2.26, 7.054, 23.687], [6.363, 5.308, 24.111], [9.794, 7.441, 18.198], [3.372, 10.647, 20.053], [1.114, 5.304, 24.113], [2.261, 3.556, 23.687], [4.364, 9.476, 17.69], [8.758, 3.555, 22.101], [7.491, 1.791, 19.75], [9.86, 1.798, 20.521], [10.172, 8.804, 22.583], [7.51, 3.556, 23.687], [9.566, 8.905, 12.793], [3.229, 3.473, 20.034], [1.116, 8.804, 24.107], [4.923, 8.808, 22.582], [6.038, 10.558, 22.297], [4.634, 5.28, 20.501], [5.996, 5.366, 18.963], [0.651, 0.34, 15.555], [1.116, 1.806, 24.11], [8.757, 7.059, 22.1], [7.534, 2.149, 15.513], [2.103, 5.135, 20.104], [5.931, 8.727, 18.822], [3.557, 5.309, 24.059], [8.665, 7.088, 19.982], [0.786, 7.052, 22.297], [4.447, 3.959, 18.384], [4.759, 9.045, 20.414], [2.01, 10.768, 18.434], [8.471, 10.52, 19.915], [9.987, 8.725, 20.428], [0.788, 3.556, 22.297], [3.507, 10.555, 22.099], [9.988, 10.541, 18.534], [10.173, 5.304, 22.584], [9.842, 3.244, 18.41], [4.599, 6.938, 18.525], [0.608, 1.76, 18.961], [5.023, 3.643, 15.918], [8.808, 1.81, 24.058], [2.259, 10.554, 23.684], [0.843, 8.823, 18.646], [2.043, 1.794, 20.418], [7.419, 8.764, 20.262], [10.173, 1.807, 22.583], [6.365, 1.806, 24.112], [7.509, 7.057, 23.686], [8.509, 3.584, 19.928], [3.558, 8.806, 24.057], [3.106, 6.84, 20.015], [3.557, 1.808, 24.052], [7.139, 7.04, 18.333], [8.804, 5.307, 24.055], [4.923, 5.307, 22.584], [9.85, 5.356, 20.183], [8.808, 8.807, 24.059], [8.757, 10.558, 22.102], [1.162, 1.876, 14.165], [6.037, 3.557, 22.298], [3.508, 7.057, 22.1], [6.366, 8.809, 24.11], [7.348, 5.386, 20.388], [0.784, 10.555, 22.297], [2.531, 2.087, 15.722], [4.925, 1.806, 22.581], [7.511, 10.556, 23.688], [6.036, 7.058, 22.296], [7.122, 10.211, 18.179], [0.107, 3.391, 14.436], [2.786, 2.214, 13.053], [8.485, 4.046, 14.55], [2.223, 8.791, 20.115], [3.519, 3.412, 16.754], [5.958, 8.932, 13.543], [4.208, 1.576, 17.428], [7.847, 7.178, 13.726], [6.473, 1.915, 17.626], [2.02, 3.171, 18.222], [9.204, 5.447, 16.182], [10.324, 9.533, 14.505], [0.468, 5.196, 17.936], [3.471, 7.364, 16.561], [7.214, 3.955, 18.284], [7.47, 0.743, 13.938], [1.458, 10.041, 13.392], [1.925, 6.983, 18.341], [8.376, 7.411, 16.354], [8.645, 9.679, 15.208], [1.872, 8.909, 16.803], [2.659, 5.001, 16.406]]}, "notes_on_the_results": {"known_limit": "Where our DFT code holds a lanthanide's 4f shell in the core, it uses pslibrary's PAW files with an added f projector. That projector was set by agreement with VASP, so a repeat in VASP isn't wholly independent. "}, "run_times": ["melt and quench of 2 cells with the learned potential PET-MAD, 64 runs (167 atoms): 3,200 to 5,192 s each on 4 vCPUs (AMD EPYC, Intel Xeon).", "r²SCAN relaxation in our DFT code, 128 runs (167 atoms): 168 to 844 s each on 16 vCPUs (AMD EPYC, Intel Xeon).", "HSE06 single point in our DFT code, 4 runs (167 atoms): 476 to 1,114 s each on 16 vCPUs (AMD EPYC, Intel Xeon)."]}